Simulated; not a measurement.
{"formula": "ScAg2Ga2", "space_group": "R-3m", "property": "Bader charges", "method": {"name": "r²SCAN, with Bader's analysis of the density", "program": "our DFT code", "known_error": "In our tests on over 100 crystals, our DFT code's and VASP's mean charges of an element differed by 0.01 e in the median, and by about 0.3 e at most, in perchlorates, where our DFT code's match a calculation with all the electrons."}, "notes": ["A Bader charge is not an oxidation state: in a salt it's usually smaller, and in an alloy it also counts how the atoms share the space.", "Our own script averages the atoms' charges, and gives any maximum of the density on a bond between two like atoms of a non-metal or metalloid to those atoms.", "Electrons between the atoms, as in an electride, count as an atom's unless the density has a maximum there."], "structure": {"cell": {"a": 4.438, "c": 15.605}, "sites": [["Sc", "3a", 0, 0, 0], ["Ag", "6c", 0, 0, 0.2103], ["Ga", "6c", 0, 0, 0.4122]], "relaxed_in": "r²SCAN", "starting_structure": "a calculated one from the Alexandria database"}, "values": {"mean_charges_e": {"Sc": 1.48, "Ag": -0.44, "Ga": -0.3}, "mean_basin_volumes_Å3": {"Sc": 12.0, "Ag": 19.8, "Ga": 18.6}}, "ground_state": {"method": "r²SCAN", "program": "our DFT code", "energy_above_hull_meV_per_atom": 132, "magnetic_order": "none"}, "run_times": {"this_property": ["Our DFT code, r²SCAN single point with Bader charges (5 atoms, 11×11×11 k-mesh): 25 s on 4 vCPUs (Intel Xeon)."]}}